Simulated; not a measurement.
{"material": "amorphous Ti₀.₆Zn₀.₄O₁.₆ on GaN", "family": "amorphous insulators on GaN and silicon carbide", "design": {"channel": "GaN", "host": "Ti", "guest": "Zn", "share": 0.4, "nitrogen": 0}, "what": "one periodic stack of amorphous Ti₀.₆Zn₀.₄O₁.₆ and GaN(0001), with two interfaces", "formula": "Ga120Ti27Zn18H18N120O81", "method": "Quenched from the melt with the learned potential PET-MAD, and partly relaxed in r²SCAN with the channel's inner planes held. The barriers use this stack's line-up, HSE06 edges for the channel, and dielectric-dependent PBE0 edges for the vibrating glass. The channel is two mirrored halves, whose backs are capped with hydrogen and face each other across a gap.", "check_against_measurements": {"summary": "Barriers for holes were compared with 18 photoemission values from three groups, mostly of simple oxides on GaN. A change of insulator within one group's values was 0.63 eV off, against 1.03 eV for predicting no change, but among the metal oxides alone it was hardly better than predicting no change. Barriers for electrons failed the same check (1.6 eV off, no better than no change), and oxynitrides, the interface's own dipole and the other properties are unchecked.", "properties": {"barrier for holes": {"bar": "missed, with an error in a change of 0.63 eV, where 0.5 was allowed and predicting no change gives 1.03", "least_change_taken_as_resolved": "0.65 eV"}}, "failed": {"barrier for electrons": "an error in a change of 1.63 eV, against a bar of 0.50 and 1.60 for predicting no change"}}, "caveats": ["The hybrid's gaps of these glasses can miss those of real films by about 2 eV either way. Silica's is 9.9 eV against a measured 8.9 (Afanas'ev and Stesmans, 2000), and MgO's barriers on GaN are 2.3 eV for holes and 0.1 for electrons, against a measured 1.2 and 2.8 (Supardan and colleagues, 2019)."], "caution": "Some of these results are doubtful; see the notes after them.", "against_photoemission": "This very pair wasn't compared. In the check's TiO₂ on GaN, the insulator's conduction edge over the channel's valence edge is 0.53 eV above one group's measured value, and the barrier for holes is 0.34 eV above one group's measured value. This design may miss by another amount.", "quench_ps": 14.7, "barriers_ev": {"electrons": 0.87, "holes": 0.907}, "r2scan_gap_at_one_k_point_ev": 2.272, "largest_force_left_ev_angstrom": 0.1, "structure_from_learned_potential": {"lattice_angstrom": [[9.567, 5.524, 0.0], [-9.567, 5.524, 0.0], [0.0, 0.0, 46.236]], "sites_fractional": [["Ga", 0.0018, 0.497, 0.6055], ["Ga", 0.1627, 0.8347, 0.6093], ["Ga", 0.0009, 0.9986, 0.6074], ["Ga", 0.166, 0.3291, 0.607], ["Ga", 0.3349, 0.6664, 0.6075], ["Ga", 0.3381, 0.1686, 0.6054], ["Ga", 0.5027, 0.4988, 0.6067], ["Ga", 0.6668, 0.8302, 0.6046], ["Ga", 0.4977, 0.9925, 0.6071], ["Ga", 0.6656, 0.3295, 0.6067], ["Ga", 0.8325, 0.6652, 0.6065], ["Ga", 0.8296, 0.1617, 0.6076], ["N", 0.168, 0.6688, 0.5942], ["N", 0.3318, 0.9968, 0.5941], ["N", 0.1677, 0.164, 0.5928], ["N", 0.3343, 0.4986, 0.5937], ["N", 0.4993, 0.8288, 0.592], ["N", 0.5038, 0.3344, 0.5918], ["N", 0.6671, 0.6643, 0.5921], ["N", 0.8341, 0.9985, 0.5932], ["N", 0.6633, 0.1618, 0.5931], ["N", 0.8337, 0.4972, 0.5934], ["N", 0.9983, 0.8322, 0.5928], ["N", 0.998, 0.3284, 0.5929], ["Ga", 0.1674, 0.6679, 0.5514], ["Ga", 0.3328, 0.999, 0.5513], ["Ga", 0.1666, 0.1662, 0.5508], ["Ga", 0.3337, 0.5, 0.5512], ["Ga", 0.4996, 0.8327, 0.5503], ["Ga", 0.5008, 0.3338, 0.5502], ["Ga", 0.6668, 0.666, 0.5503], ["Ga", 0.8341, 0.0003, 0.5508], ["Ga", 0.6662, 0.1659, 0.551], ["Ga", 0.8331, 0.4996, 0.5509], ["Ga", 0.0001, 0.8335, 0.5509], ["Ga", 0.9996, 0.3323, 0.5508], ["N", 0.0, 0.5, 0.5368], ["N", 0.1667, 0.8333, 0.5368], ["N", 0.0, 0.0, 0.5368], ["N", 0.1667, 0.3333, 0.5368], ["N", 0.3333, 0.6667, 0.5368], ["N", 0.3333, 0.1667, 0.5368], ["N", 0.5, 0.5, 0.5368], ["N", 0.6667, 0.8333, 0.5368], ["N", 0.5, 0.0, 0.5368], ["N", 0.6667, 0.3333, 0.5368], ["N", 0.8333, 0.6667, 0.5368], ["N", 0.8333, 0.1667, 0.5368], ["Ga", 0.0, 0.5, 0.4945], ["Ga", 0.1667, 0.8333, 0.4945], ["Ga", 0.0, 0.0, 0.4945], ["Ga", 0.1667, 0.3333, 0.4945], ["Ga", 0.3333, 0.6667, 0.4945], ["Ga", 0.3333, 0.1667, 0.4945], ["Ga", 0.5, 0.5, 0.4945], ["Ga", 0.6667, 0.8333, 0.4945], ["Ga", 0.5, 0.0, 0.4945], ["Ga", 0.6667, 0.3333, 0.4945], ["Ga", 0.8333, 0.6667, 0.4945], ["Ga", 0.8333, 0.1667, 0.4945], ["N", 0.1667, 0.6667, 0.4806], ["N", 0.3333, 1.0, 0.4806], ["N", 0.1667, 0.1667, 0.4806], ["N", 0.3333, 0.5, 0.4806], ["N", 0.5, 0.8333, 0.4806], ["N", 0.5, 0.3333, 0.4806], ["N", 0.6667, 0.6667, 0.4806], ["N", 0.8333, 1.0, 0.4806], ["N", 0.6667, 0.1667, 0.4806], ["N", 0.8333, 0.5, 0.4806], ["N", 0.0, 0.8333, 0.4806], ["N", 1.0, 0.3333, 0.4806], ["Ga", 0.1667, 0.6667, 0.4383], ["Ga", 0.3333, 1.0, 0.4383], ["Ga", 0.1667, 0.1667, 0.4383], ["Ga", 0.3333, 0.5, 0.4383], ["Ga", 0.5, 0.8333, 0.4383], ["Ga", 0.5, 0.3333, 0.4383], ["Ga", 0.6667, 0.6667, 0.4383], ["Ga", 0.8333, 1.0, 0.4383], ["Ga", 0.6667, 0.1667, 0.4383], ["Ga", 0.8333, 0.5, 0.4383], ["Ga", 0.0, 0.8333, 0.4383], ["Ga", 1.0, 0.3333, 0.4383], ["N", 0.0, 0.5, 0.4245], ["N", 0.1667, 0.8333, 0.4245], ["N", 0.0, 0.0, 0.4245], ["N", 0.1667, 0.3333, 0.4245], ["N", 0.3333, 0.6667, 0.4245], ["N", 0.3333, 0.1667, 0.4245], ["N", 0.5, 0.5, 0.4245], ["N", 0.6667, 0.8333, 0.4245], ["N", 0.5, 0.0, 0.4245], ["N", 0.6667, 0.3333, 0.4245], ["N", 0.8333, 0.6667, 0.4245], ["N", 0.8333, 0.1667, 0.4245], ["Ga", 0.0, 0.5, 0.3821], ["Ga", 0.1667, 0.8333, 0.3821], ["Ga", 0.0, 0.0, 0.3821], ["Ga", 0.1667, 0.3333, 0.3821], ["Ga", 0.3333, 0.6667, 0.3821], ["Ga", 0.3333, 0.1667, 0.3821], ["Ga", 0.5, 0.5, 0.3821], ["Ga", 0.6667, 0.8333, 0.3821], ["Ga", 0.5, 0.0, 0.3821], ["Ga", 0.6667, 0.3333, 0.3821], ["Ga", 0.8333, 0.6667, 0.3821], ["Ga", 0.8333, 0.1667, 0.3821], ["N", 0.1667, 0.6667, 0.3683], ["N", 0.3333, 1.0, 0.3683], ["N", 0.1667, 0.1667, 0.3683], ["N", 0.3333, 0.5, 0.3683], ["N", 0.5, 0.8333, 0.3683], ["N", 0.5, 0.3333, 0.3683], ["N", 0.6667, 0.6667, 0.3683], ["N", 0.8333, 1.0, 0.3683], ["N", 0.6667, 0.1667, 0.3683], ["N", 0.8333, 0.5, 0.3683], ["N", 0.0, 0.8333, 0.3683], ["N", 1.0, 0.3333, 0.3683], ["H", 0.3333, 1.0, 0.3462], ["H", 0.1667, 0.1667, 0.3462], ["H", 0.3333, 0.5, 0.3462], ["H", 0.5, 0.8333, 0.3462], ["H", 0.6667, 0.6667, 0.3462], ["H", 0.6667, 0.1667, 0.3462], ["H", 0.8333, 0.5, 0.3462], ["H", 0.0, 0.8333, 0.3462], ["H", 1.0, 0.3333, 0.3462], ["Ga", 0.9936, 0.4988, 0.0007], ["Ga", 0.16, 0.8297, 0.0033], ["Ga", 0.9949, 0.0019, 0.0005], ["Ga", 0.1632, 0.333, 0.0005], ["Ga", 0.3277, 0.6644, 0.0004], ["Ga", 0.3232, 0.1647, 0.9982], ["Ga", 0.4999, 0.5025, 0.9985], ["Ga", 0.666, 0.8311, 0.0009], ["Ga", 0.4981, 0.0003, 0.9985], ["Ga", 0.6627, 0.3325, 0.0003], ["Ga", 0.8299, 0.665, 0.0005], ["Ga", 0.8279, 0.1645, 0.0018], ["N", 0.1618, 0.6631, 0.015], ["N", 0.3303, 0.0005, 0.0127], ["N", 0.1619, 0.1665, 0.0146], ["N", 0.3319, 0.4996, 0.0133], ["N", 0.4968, 0.8323, 0.0126], ["N", 0.4928, 0.331, 0.0119], ["N", 0.6639, 0.6643, 0.0147], ["N", 0.8292, 0.9984, 0.0154], ["N", 0.6609, 0.166, 0.0141], ["N", 0.8292, 0.4988, 0.0147], ["N", 0.9941, 0.8344, 0.0141], ["N", 0.9964, 0.3338, 0.0135], ["Ga", 0.1662, 0.6656, 0.0568], ["Ga", 0.334, 0.0012, 0.0556], ["Ga", 0.1664, 0.1665, 0.0562], ["Ga", 0.3338, 0.4999, 0.0558], ["Ga", 0.4999, 0.8336, 0.0556], ["Ga", 0.4987, 0.3332, 0.0552], ["Ga", 0.6662, 0.6661, 0.0563], ["Ga", 0.8332, 0.9996, 0.0567], ["Ga", 0.6657, 0.1665, 0.0561], ["Ga", 0.833, 0.4999, 0.0564], ["Ga", 0.9984, 0.8336, 0.0564], ["Ga", 0.9999, 0.3335, 0.0561], ["N", 0.0, 0.5, 0.07], ["N", 0.1667, 0.8333, 0.07], ["N", 0.0, 0.0, 0.07], ["N", 0.1667, 0.3333, 0.07], ["N", 0.3333, 0.6667, 0.07], ["N", 0.3333, 0.1667, 0.07], ["N", 0.5, 0.5, 0.07], ["N", 0.6667, 0.8333, 0.07], ["N", 0.5, 0.0, 0.07], ["N", 0.6667, 0.3333, 0.07], ["N", 0.8333, 0.6667, 0.07], ["N", 0.8333, 0.1667, 0.07], ["Ga", 0.0, 0.5, 0.1123], ["Ga", 0.1667, 0.8333, 0.1123], ["Ga", 0.0, 0.0, 0.1123], ["Ga", 0.1667, 0.3333, 0.1123], ["Ga", 0.3333, 0.6667, 0.1123], ["Ga", 0.3333, 0.1667, 0.1123], ["Ga", 0.5, 0.5, 0.1123], ["Ga", 0.6667, 0.8333, 0.1123], ["Ga", 0.5, 0.0, 0.1123], ["Ga", 0.6667, 0.3333, 0.1123], ["Ga", 0.8333, 0.6667, 0.1123], ["Ga", 0.8333, 0.1667, 0.1123], ["N", 0.1667, 0.6667, 0.1262], ["N", 0.3333, 1.0, 0.1262], ["N", 0.1667, 0.1667, 0.1262], ["N", 0.3333, 0.5, 0.1262], ["N", 0.5, 0.8333, 0.1262], ["N", 0.5, 0.3333, 0.1262], ["N", 0.6667, 0.6667, 0.1262], ["N", 0.8333, 1.0, 0.1262], ["N", 0.6667, 0.1667, 0.1262], ["N", 0.8333, 0.5, 0.1262], ["N", 0.0, 0.8333, 0.1262], ["N", 1.0, 0.3333, 0.1262], ["Ga", 0.1667, 0.6667, 0.1685], ["Ga", 0.3333, 1.0, 0.1685], ["Ga", 0.1667, 0.1667, 0.1685], ["Ga", 0.3333, 0.5, 0.1685], ["Ga", 0.5, 0.8333, 0.1685], ["Ga", 0.5, 0.3333, 0.1685], ["Ga", 0.6667, 0.6667, 0.1685], ["Ga", 0.8333, 1.0, 0.1685], ["Ga", 0.6667, 0.1667, 0.1685], ["Ga", 0.8333, 0.5, 0.1685], ["Ga", 0.0, 0.8333, 0.1685], ["Ga", 1.0, 0.3333, 0.1685], ["N", 0.0, 0.5, 0.1824], ["N", 0.1667, 0.8333, 0.1824], ["N", 0.0, 0.0, 0.1824], ["N", 0.1667, 0.3333, 0.1824], ["N", 0.3333, 0.6667, 0.1824], ["N", 0.3333, 0.1667, 0.1824], ["N", 0.5, 0.5, 0.1824], ["N", 0.6667, 0.8333, 0.1824], ["N", 0.5, 0.0, 0.1824], ["N", 0.6667, 0.3333, 0.1824], ["N", 0.8333, 0.6667, 0.1824], ["N", 0.8333, 0.1667, 0.1824], ["Ga", 0.0, 0.5, 0.2247], ["Ga", 0.1667, 0.8333, 0.2247], ["Ga", 0.0, 0.0, 0.2247], ["Ga", 0.1667, 0.3333, 0.2247], ["Ga", 0.3333, 0.6667, 0.2247], ["Ga", 0.3333, 0.1667, 0.2247], ["Ga", 0.5, 0.5, 0.2247], ["Ga", 0.6667, 0.8333, 0.2247], ["Ga", 0.5, 0.0, 0.2247], ["Ga", 0.6667, 0.3333, 0.2247], ["Ga", 0.8333, 0.6667, 0.2247], ["Ga", 0.8333, 0.1667, 0.2247], ["N", 0.1667, 0.6667, 0.2385], ["N", 0.3333, 1.0, 0.2385], ["N", 0.1667, 0.1667, 0.2385], ["N", 0.3333, 0.5, 0.2385], ["N", 0.5, 0.8333, 0.2385], ["N", 0.5, 0.3333, 0.2385], ["N", 0.6667, 0.6667, 0.2385], ["N", 0.8333, 1.0, 0.2385], ["N", 0.6667, 0.1667, 0.2385], ["N", 0.8333, 0.5, 0.2385], ["N", 0.0, 0.8333, 0.2385], ["N", 1.0, 0.3333, 0.2385], ["H", 0.3333, 1.0, 0.2606], ["H", 0.1667, 0.1667, 0.2606], ["H", 0.3333, 0.5, 0.2606], ["H", 0.5, 0.8333, 0.2606], ["H", 0.6667, 0.6667, 0.2606], ["H", 0.6667, 0.1667, 0.2606], ["H", 0.8333, 0.5, 0.2606], ["H", 0.0, 0.8333, 0.2606], ["H", 1.0, 0.3333, 0.2606], ["Zn", 0.3793, 0.4875, 0.7052], ["O", 0.7324, 0.5502, 0.9111], ["Ti", 0.1483, 0.6652, 0.9423], ["O", 0.3275, 0.8748, 0.7888], ["Ti", 0.0276, 0.875, 0.6785], ["O", 0.0641, 0.075, 0.8556], ["O", 0.8723, 0.293, 0.811], ["Ti", 0.3971, 0.9099, 0.752], ["O", 0.44, 0.1126, 0.9043], ["O", 0.2946, 0.8513, 0.9225], ["O", 0.4903, 0.9484, 0.6457], ["O", 0.5804, 0.0478, 0.7483], ["Zn", 0.9607, 0.8057, 0.8205], ["Ti", 0.4945, 0.993, 0.9205], ["Zn", 0.7122, 0.2335, 0.7636], ["Zn", 0.9903, 0.6332, 0.6636], ["Ti", 0.3085, 0.9085, 0.8261], ["O", 0.9105, 0.778, 0.8634], ["Ti", 0.3436, 0.6082, 0.8269], ["O", 0.7995, 0.8427, 0.9122], ["O", 0.8179, 0.851, 0.8075], ["O", 0.6781, 0.4704, 0.8383], ["Zn", 0.1914, 0.1876, 0.6643], ["O", 0.8317, 0.6645, 0.6465], ["O", 0.2901, 0.644, 0.9606], ["O", 0.1626, 0.9662, 0.8153], ["O", 0.125, 0.8312, 0.6485], ["Zn", 0.3725, 0.5552, 0.9363], ["O", 0.1279, 0.7961, 0.964], ["O", 0.6692, 0.5101, 0.6942], ["O", 0.9848, 0.5174, 0.9597], ["O", 0.4987, 0.0059, 0.9587], ["Ti", 0.7301, 0.0156, 0.7297], ["O", 0.4027, 0.2424, 0.7476], ["Zn", 0.204, 0.9596, 0.9408], ["O", 0.542, 0.5001, 0.6462], ["O", 0.3329, 0.1916, 0.853], ["O", 0.8398, 0.1519, 0.7604], ["Ti", 0.7497, 0.4828, 0.7966], ["O", 0.0075, 0.4892, 0.6462], ["Ti", 0.6956, 0.6639, 0.6733], ["O", 0.8103, 0.6398, 0.9607], ["O", 0.4746, 0.0412, 0.8343], ["Ti", 0.2058, 0.4109, 0.8836], ["O", 0.5062, 0.1878, 0.6939], ["O", 0.5181, 0.5418, 0.959], ["O", 0.7065, 0.8658, 0.7491], ["O", 0.8089, 0.1301, 0.9632], ["O", 0.7741, 0.9295, 0.8626], ["O", 0.1627, 0.3268, 0.6464], ["Zn", 0.8359, 0.3229, 0.6633], ["Zn", 0.18, 0.4932, 0.6636], ["O", 0.8905, 0.1125, 0.7071], ["Ti", 0.1417, 0.1839, 0.9376], ["O", 0.1299, 0.0158, 0.9079], ["O", 0.9088, 0.6324, 0.8037], ["O", 0.0542, 0.1711, 0.7993], ["Ti", 0.8571, 0.2217, 0.8932], ["Ti", 0.6875, 0.6696, 0.9369], ["O", 0.1917, 0.4883, 0.8059], ["O", 0.6577, 0.813, 0.6451], ["O", 0.5437, 0.6644, 0.9113], ["O", 0.3928, 0.505, 0.7497], ["Ti", 0.0303, 0.3298, 0.792], ["Ti", 0.8081, 0.4674, 0.9373], ["Zn", 0.8524, 0.0157, 0.7845], ["O", 0.6061, 0.509, 0.7823], ["O", 0.1885, 0.4618, 0.704], ["Ti", 0.1751, 0.1347, 0.823], ["O", 0.9554, 0.1279, 0.9128], ["Ti", 0.5144, 0.8017, 0.6669], ["O", 0.8074, 0.1483, 0.6475], ["Ti", 0.82, 0.006, 0.9413], ["Ti", 0.5144, 0.3407, 0.6672], ["O", 0.3043, 0.9675, 0.7295], ["Ti", 0.6635, 0.8363, 0.8246], ["Zn", 0.9892, 0.3122, 0.7177], ["O", 0.0591, 0.404, 0.7561], ["O", 0.681, 0.0124, 0.9129], ["Zn", 0.2278, 0.5552, 0.7425], ["O", 0.995, 0.7232, 0.699], ["O", 0.3653, 0.2061, 0.6444], ["O", 0.606, 0.949, 0.6953], ["O", 0.9894, 0.025, 0.9603], ["O", 0.8348, 0.8336, 0.6872], ["O", 0.6997, 0.8289, 0.9615], ["O", 0.8319, 0.344, 0.9137], ["Ti", 0.2519, 0.7486, 0.8859], ["O", 0.4989, 0.7038, 0.8016], ["O", 0.3685, 0.3161, 0.6935], ["Zn", 0.7961, 0.4827, 0.7192], ["O", 0.343, 0.666, 0.6483], ["O", 0.4566, 0.8477, 0.8908], ["O", 0.8635, 0.3713, 0.7024], ["O", 0.0219, 0.3325, 0.8747], ["O", 0.6583, 0.3115, 0.6473], ["O", 0.2352, 0.9002, 0.868], ["Zn", 0.5, 0.3101, 0.8313], ["Ti", 0.3453, 0.1379, 0.7143], ["O", 0.1676, 0.3254, 0.9604], ["O", 0.2708, 0.1415, 0.9588], ["Zn", 0.5286, 0.7078, 0.7588], ["O", 0.5268, 0.666, 0.6901], ["O", 0.2502, 0.3073, 0.9075], ["O", 0.3411, 0.2936, 0.8042], ["O", 0.7328, 0.1851, 0.8636], ["O", 0.5398, 0.7261, 0.8543], ["O", 0.0787, 0.6541, 0.9054], ["O", 0.6818, 0.0009, 0.8121], ["Ti", 0.2853, 0.0737, 0.8834], ["O", 0.6809, 0.3498, 0.9606], ["Zn", 0.859, 0.0249, 0.6691], ["Ti", 0.4324, 0.3857, 0.7707], ["Ti", 0.613, 0.8227, 0.889], ["O", 0.6274, 0.2653, 0.804], ["O", 0.776, 0.4257, 0.7591], ["Zn", 0.5845, 0.0951, 0.6728], ["Zn", 0.7631, 0.581, 0.8703], ["Ti", 0.9319, 0.9355, 0.8798], ["O", 0.3765, 0.7418, 0.7423], ["Ti", 0.6875, 0.1627, 0.8261], ["O", 0.2829, 0.7265, 0.8435], ["O", 0.3164, 0.4688, 0.8521], ["O", 0.0089, 0.0124, 0.6475], ["O", 0.2539, 0.5742, 0.9033], ["O", 0.1637, 0.0457, 0.6951]]}, "structure_after_r2scan": {"lattice_angstrom": [[9.567, 5.524, 0.0], [-9.567, 5.524, 0.0], [0.0, 0.0, 46.236]], "sites_fractional": [["Ga", 0.0029, 0.4968, 0.6057], ["Ga", 0.1637, 0.8353, 0.6091], ["Ga", 0.0024, 0.999, 0.6075], ["Ga", 0.1669, 0.3293, 0.6073], ["Ga", 0.3358, 0.6666, 0.6076], ["Ga", 0.3401, 0.1701, 0.6057], ["Ga", 0.504, 0.4991, 0.6066], ["Ga", 0.6675, 0.8306, 0.6046], ["Ga", 0.4981, 0.9921, 0.6068], ["Ga", 0.6672, 0.3295, 0.6071], ["Ga", 0.8331, 0.6655, 0.6061], ["Ga", 0.8302, 0.1623, 0.6077], ["N", 0.1689, 0.6692, 0.5943], ["N", 0.3326, 0.9976, 0.5941], ["N", 0.1692, 0.1648, 0.593], ["N", 0.3351, 0.4986, 0.5939], ["N", 0.5, 0.8286, 0.5919], ["N", 0.5059, 0.3353, 0.5918], ["N", 0.6678, 0.665, 0.592], ["N", 0.8354, 0.9993, 0.5934], ["N", 0.6641, 0.1619, 0.5931], ["N", 0.8349, 0.4973, 0.5934], ["N", 0.9995, 0.8327, 0.5927], ["N", 0.999, 0.3285, 0.5931], ["Ga", 0.1675, 0.6679, 0.5514], ["Ga", 0.3329, 0.9993, 0.5513], ["Ga", 0.1668, 0.1665, 0.5509], ["Ga", 0.3337, 0.5, 0.5513], ["Ga", 0.4996, 0.8326, 0.5503], ["Ga", 0.5012, 0.3339, 0.5503], ["Ga", 0.6667, 0.6661, 0.5503], ["Ga", 0.8342, 0.0005, 0.5509], ["Ga", 0.6663, 0.1661, 0.551], ["Ga", 0.8331, 0.4994, 0.5509], ["Ga", 0.0003, 0.8337, 0.5509], ["Ga", 0.9997, 0.3323, 0.5509], ["N", 0.0, 0.5, 0.5368], ["N", 0.1667, 0.8333, 0.5368], ["N", 0.0, 0.0, 0.5368], ["N", 0.1667, 0.3333, 0.5368], ["N", 0.3333, 0.6667, 0.5368], ["N", 0.3333, 0.1667, 0.5368], ["N", 0.5, 0.5, 0.5368], ["N", 0.6667, 0.8333, 0.5368], ["N", 0.5, 0.0, 0.5368], ["N", 0.6667, 0.3333, 0.5368], ["N", 0.8333, 0.6667, 0.5368], ["N", 0.8333, 0.1667, 0.5368], ["Ga", 0.0, 0.5, 0.4945], ["Ga", 0.1667, 0.8333, 0.4945], ["Ga", 0.0, 0.0, 0.4945], ["Ga", 0.1667, 0.3333, 0.4945], ["Ga", 0.3333, 0.6667, 0.4945], ["Ga", 0.3333, 0.1667, 0.4945], ["Ga", 0.5, 0.5, 0.4945], ["Ga", 0.6667, 0.8333, 0.4945], ["Ga", 0.5, 0.0, 0.4945], ["Ga", 0.6667, 0.3333, 0.4945], ["Ga", 0.8333, 0.6667, 0.4945], ["Ga", 0.8333, 0.1667, 0.4945], ["N", 0.1667, 0.6667, 0.4806], ["N", 0.3333, 1.0, 0.4806], ["N", 0.1667, 0.1667, 0.4806], ["N", 0.3333, 0.5, 0.4806], ["N", 0.5, 0.8333, 0.4806], ["N", 0.5, 0.3333, 0.4806], ["N", 0.6667, 0.6667, 0.4806], ["N", 0.8333, 1.0, 0.4806], ["N", 0.6667, 0.1667, 0.4806], ["N", 0.8333, 0.5, 0.4806], ["N", 0.0, 0.8333, 0.4806], ["N", 1.0, 0.3333, 0.4806], ["Ga", 0.1667, 0.6667, 0.4383], ["Ga", 0.3333, 1.0, 0.4383], ["Ga", 0.1667, 0.1667, 0.4383], ["Ga", 0.3333, 0.5, 0.4383], ["Ga", 0.5, 0.8333, 0.4383], ["Ga", 0.5, 0.3333, 0.4383], ["Ga", 0.6667, 0.6667, 0.4383], ["Ga", 0.8333, 1.0, 0.4383], ["Ga", 0.6667, 0.1667, 0.4383], ["Ga", 0.8333, 0.5, 0.4383], ["Ga", 0.0, 0.8333, 0.4383], ["Ga", 1.0, 0.3333, 0.4383], ["N", 0.0, 0.5, 0.4245], ["N", 0.1667, 0.8333, 0.4245], ["N", 0.0, 0.0, 0.4245], ["N", 0.1667, 0.3333, 0.4245], ["N", 0.3333, 0.6667, 0.4245], ["N", 0.3333, 0.1667, 0.4245], ["N", 0.5, 0.5, 0.4245], ["N", 0.6667, 0.8333, 0.4245], ["N", 0.5, 0.0, 0.4245], ["N", 0.6667, 0.3333, 0.4245], ["N", 0.8333, 0.6667, 0.4245], ["N", 0.8333, 0.1667, 0.4245], ["Ga", 0.0, 0.5, 0.3821], ["Ga", 0.1667, 0.8333, 0.3821], ["Ga", 0.0, 0.0, 0.3821], ["Ga", 0.1667, 0.3333, 0.3821], ["Ga", 0.3333, 0.6667, 0.3821], ["Ga", 0.3333, 0.1667, 0.3821], ["Ga", 0.5, 0.5, 0.3821], ["Ga", 0.6667, 0.8333, 0.3821], ["Ga", 0.5, 0.0, 0.3821], ["Ga", 0.6667, 0.3333, 0.3821], ["Ga", 0.8333, 0.6667, 0.3821], ["Ga", 0.8333, 0.1667, 0.3821], ["N", 0.1667, 0.6667, 0.3683], ["N", 0.3333, 1.0, 0.3683], ["N", 0.1667, 0.1667, 0.3683], ["N", 0.3333, 0.5, 0.3683], ["N", 0.5, 0.8333, 0.3683], ["N", 0.5, 0.3333, 0.3683], ["N", 0.6667, 0.6667, 0.3683], ["N", 0.8333, 1.0, 0.3683], ["N", 0.6667, 0.1667, 0.3683], ["N", 0.8333, 0.5, 0.3683], ["N", 0.0, 0.8333, 0.3683], ["N", 1.0, 0.3333, 0.3683], ["H", 0.3333, 1.0, 0.3462], ["H", 0.1667, 0.1667, 0.3462], ["H", 0.3333, 0.5, 0.3462], ["H", 0.5, 0.8333, 0.3462], ["H", 0.6667, 0.6667, 0.3462], ["H", 0.6667, 0.1667, 0.3462], ["H", 0.8333, 0.5, 0.3462], ["H", 0.0, 0.8333, 0.3462], ["H", 1.0, 0.3333, 0.3462], ["Ga", 0.9982, 0.5032, 0.9994], ["Ga", 0.1622, 0.8298, 0.0018], ["Ga", 0.9978, 0.0046, 0.001], ["Ga", 0.1673, 0.3359, 0.0002], ["Ga", 0.3314, 0.6695, 0.0014], ["Ga", 0.3256, 0.165, 0.9982], ["Ga", 0.5041, 0.506, 0.9981], ["Ga", 0.6694, 0.8343, 0.0008], ["Ga", 0.5013, 0.0037, 0.9985], ["Ga", 0.6659, 0.3353, 0.9997], ["Ga", 0.8328, 0.6679, 0.0001], ["Ga", 0.8312, 0.168, 0.0022], ["N", 0.1636, 0.6649, 0.0152], ["N", 0.3321, 0.0008, 0.0126], ["N", 0.1653, 0.1693, 0.0146], ["N", 0.3358, 0.5028, 0.0132], ["N", 0.5016, 0.8369, 0.0129], ["N", 0.4957, 0.3332, 0.0116], ["N", 0.6674, 0.6675, 0.0146], ["N", 0.832, 0.0015, 0.0155], ["N", 0.664, 0.1695, 0.0141], ["N", 0.833, 0.5015, 0.014], ["N", 0.9978, 0.8365, 0.0137], ["N", 0.0007, 0.3379, 0.0132], ["Ga", 0.1658, 0.6658, 0.0567], ["Ga", 0.3338, 0.0008, 0.0555], ["Ga", 0.1667, 0.167, 0.0563], ["Ga", 0.3342, 0.5002, 0.0557], ["Ga", 0.5008, 0.8345, 0.0557], ["Ga", 0.499, 0.3334, 0.055], ["Ga", 0.6667, 0.6665, 0.0562], ["Ga", 0.8333, 0.9998, 0.0568], ["Ga", 0.6658, 0.167, 0.0561], ["Ga", 0.8336, 0.5002, 0.0561], ["Ga", 0.9991, 0.8337, 0.0561], ["Ga", 0.0007, 0.3346, 0.0559], ["N", 0.0, 0.5, 0.07], ["N", 0.1667, 0.8333, 0.07], ["N", 0.0, 0.0, 0.07], ["N", 0.1667, 0.3333, 0.07], ["N", 0.3333, 0.6667, 0.07], ["N", 0.3333, 0.1667, 0.07], ["N", 0.5, 0.5, 0.07], ["N", 0.6667, 0.8333, 0.07], ["N", 0.5, 0.0, 0.07], ["N", 0.6667, 0.3333, 0.07], ["N", 0.8333, 0.6667, 0.07], ["N", 0.8333, 0.1667, 0.07], ["Ga", 0.0, 0.5, 0.1123], ["Ga", 0.1667, 0.8333, 0.1123], ["Ga", 0.0, 0.0, 0.1123], ["Ga", 0.1667, 0.3333, 0.1123], ["Ga", 0.3333, 0.6667, 0.1123], ["Ga", 0.3333, 0.1667, 0.1123], ["Ga", 0.5, 0.5, 0.1123], ["Ga", 0.6667, 0.8333, 0.1123], ["Ga", 0.5, 0.0, 0.1123], ["Ga", 0.6667, 0.3333, 0.1123], ["Ga", 0.8333, 0.6667, 0.1123], ["Ga", 0.8333, 0.1667, 0.1123], ["N", 0.1667, 0.6667, 0.1262], ["N", 0.3333, 1.0, 0.1262], ["N", 0.1667, 0.1667, 0.1262], ["N", 0.3333, 0.5, 0.1262], ["N", 0.5, 0.8333, 0.1262], ["N", 0.5, 0.3333, 0.1262], ["N", 0.6667, 0.6667, 0.1262], ["N", 0.8333, 1.0, 0.1262], ["N", 0.6667, 0.1667, 0.1262], ["N", 0.8333, 0.5, 0.1262], ["N", 0.0, 0.8333, 0.1262], ["N", 1.0, 0.3333, 0.1262], ["Ga", 0.1667, 0.6667, 0.1685], ["Ga", 0.3333, 1.0, 0.1685], ["Ga", 0.1667, 0.1667, 0.1685], ["Ga", 0.3333, 0.5, 0.1685], ["Ga", 0.5, 0.8333, 0.1685], ["Ga", 0.5, 0.3333, 0.1685], ["Ga", 0.6667, 0.6667, 0.1685], ["Ga", 0.8333, 1.0, 0.1685], ["Ga", 0.6667, 0.1667, 0.1685], ["Ga", 0.8333, 0.5, 0.1685], ["Ga", 0.0, 0.8333, 0.1685], ["Ga", 1.0, 0.3333, 0.1685], ["N", 0.0, 0.5, 0.1824], ["N", 0.1667, 0.8333, 0.1824], ["N", 0.0, 0.0, 0.1824], ["N", 0.1667, 0.3333, 0.1824], ["N", 0.3333, 0.6667, 0.1824], ["N", 0.3333, 0.1667, 0.1824], ["N", 0.5, 0.5, 0.1824], ["N", 0.6667, 0.8333, 0.1824], ["N", 0.5, 0.0, 0.1824], ["N", 0.6667, 0.3333, 0.1824], ["N", 0.8333, 0.6667, 0.1824], ["N", 0.8333, 0.1667, 0.1824], ["Ga", 0.0, 0.5, 0.2247], ["Ga", 0.1667, 0.8333, 0.2247], ["Ga", 0.0, 0.0, 0.2247], ["Ga", 0.1667, 0.3333, 0.2247], ["Ga", 0.3333, 0.6667, 0.2247], ["Ga", 0.3333, 0.1667, 0.2247], ["Ga", 0.5, 0.5, 0.2247], ["Ga", 0.6667, 0.8333, 0.2247], ["Ga", 0.5, 0.0, 0.2247], ["Ga", 0.6667, 0.3333, 0.2247], ["Ga", 0.8333, 0.6667, 0.2247], ["Ga", 0.8333, 0.1667, 0.2247], ["N", 0.1667, 0.6667, 0.2385], ["N", 0.3333, 1.0, 0.2385], ["N", 0.1667, 0.1667, 0.2385], ["N", 0.3333, 0.5, 0.2385], ["N", 0.5, 0.8333, 0.2385], ["N", 0.5, 0.3333, 0.2385], ["N", 0.6667, 0.6667, 0.2385], ["N", 0.8333, 1.0, 0.2385], ["N", 0.6667, 0.1667, 0.2385], ["N", 0.8333, 0.5, 0.2385], ["N", 0.0, 0.8333, 0.2385], ["N", 1.0, 0.3333, 0.2385], ["H", 0.3333, 1.0, 0.2606], ["H", 0.1667, 0.1667, 0.2606], ["H", 0.3333, 0.5, 0.2606], ["H", 0.5, 0.8333, 0.2606], ["H", 0.6667, 0.6667, 0.2606], ["H", 0.6667, 0.1667, 0.2606], ["H", 0.8333, 0.5, 0.2606], ["H", 0.0, 0.8333, 0.2606], ["H", 1.0, 0.3333, 0.2606], ["Zn", 0.3861, 0.4903, 0.7059], ["O", 0.7467, 0.568, 0.9102], ["Ti", 0.1645, 0.6647, 0.9394], ["O", 0.3597, 0.9109, 0.7904], ["Ti", 0.0305, 0.8774, 0.6786], ["O", 0.0894, 0.0937, 0.8577], ["O", 0.9072, 0.3296, 0.8131], ["Ti", 0.4145, 0.9299, 0.7526], ["O", 0.4403, 0.1361, 0.9059], ["O", 0.3106, 0.8707, 0.9229], ["O", 0.4917, 0.9483, 0.6453], ["O", 0.5944, 0.0686, 0.7456], ["Zn", 0.9821, 0.8347, 0.8197], ["Ti", 0.5047, 0.0188, 0.9207], ["Zn", 0.7322, 0.262, 0.7587], ["Zn", 0.9891, 0.6348, 0.6617], ["Ti", 0.3372, 0.9554, 0.8264], ["O", 0.9235, 0.7964, 0.8626], ["Ti", 0.3786, 0.651, 0.8307], ["O", 0.808, 0.8555, 0.9122], ["O", 0.8486, 0.8954, 0.8076], ["O", 0.7027, 0.4764, 0.8372], ["Zn", 0.197, 0.1897, 0.6645], ["O", 0.8331, 0.6654, 0.6458], ["O", 0.3078, 0.666, 0.9619], ["O", 0.1842, 0.9968, 0.8147], ["O", 0.1257, 0.8319, 0.6486], ["Zn", 0.3902, 0.5726, 0.939], ["O", 0.1353, 0.7919, 0.9628], ["O", 0.6739, 0.5121, 0.6932], ["O", 0.9957, 0.5247, 0.958], ["O", 0.5126, 0.0246, 0.9588], ["Ti", 0.7359, 0.0236, 0.7287], ["O", 0.4223, 0.2584, 0.747], ["Zn", 0.2035, 0.9559, 0.9403], ["O", 0.5455, 0.5019, 0.6459], ["O", 0.3517, 0.228, 0.8534], ["O", 0.8515, 0.171, 0.7577], ["Ti", 0.7741, 0.5086, 0.7942], ["O", 0.0105, 0.4895, 0.6464], ["Ti", 0.6965, 0.664, 0.6728], ["O", 0.8184, 0.6496, 0.9602], ["O", 0.4999, 0.1003, 0.8336], ["Ti", 0.2152, 0.4138, 0.887], ["O", 0.5067, 0.1856, 0.6933], ["O", 0.5299, 0.5488, 0.9587], ["O", 0.7141, 0.8785, 0.7488], ["O", 0.8196, 0.1452, 0.9634], ["O", 0.7944, 0.9584, 0.8639], ["O", 0.1638, 0.3269, 0.6468], ["Zn", 0.8452, 0.3238, 0.6654], ["Zn", 0.1842, 0.4944, 0.6645], ["O", 0.898, 0.1188, 0.7063], ["Ti", 0.1426, 0.1808, 0.9387], ["O", 0.122, 0.0102, 0.909], ["O", 0.9285, 0.6625, 0.8027], ["O", 0.0795, 0.2063, 0.8016], ["Ti", 0.8654, 0.2331, 0.8935], ["Ti", 0.6993, 0.683, 0.9355], ["O", 0.2315, 0.5307, 0.8081], ["O", 0.6594, 0.8139, 0.6449], ["O", 0.5531, 0.6858, 0.912], ["O", 0.4082, 0.5198, 0.75], ["Ti", 0.0719, 0.3741, 0.7958], ["Ti", 0.8163, 0.4794, 0.9373], ["Zn", 0.8813, 0.0584, 0.7845], ["O", 0.6265, 0.5309, 0.7816], ["O", 0.1951, 0.4668, 0.7051], ["Ti", 0.1992, 0.1642, 0.8241], ["O", 0.9673, 0.1379, 0.9142], ["Ti", 0.5168, 0.8036, 0.6669], ["O", 0.8079, 0.1492, 0.6477], ["Ti", 0.8259, 0.0177, 0.942], ["Ti", 0.5218, 0.345, 0.6676], ["O", 0.3089, 0.9753, 0.7312], ["Ti", 0.6941, 0.8751, 0.8258], ["Zn", 0.994, 0.316, 0.7214], ["O", 0.0825, 0.4222, 0.7587], ["O", 0.6964, 0.0351, 0.9131], ["Zn", 0.2444, 0.5721, 0.7418], ["O", 0.9891, 0.7142, 0.6989], ["O", 0.3698, 0.2108, 0.6444], ["O", 0.6113, 0.9523, 0.6946], ["O", 0.992, 0.0291, 0.9611], ["O", 0.8409, 0.8361, 0.6866], ["O", 0.7063, 0.84, 0.9614], ["O", 0.8423, 0.36, 0.913], ["Ti", 0.2702, 0.8031, 0.8833], ["O", 0.5284, 0.7375, 0.8035], ["O", 0.3728, 0.3186, 0.6936], ["Zn", 0.8424, 0.5283, 0.7172], ["O", 0.345, 0.6666, 0.6482], ["O", 0.4734, 0.877, 0.8904], ["O", 0.8698, 0.3755, 0.7043], ["O", 0.0362, 0.3381, 0.8755], ["O", 0.6627, 0.3117, 0.6477], ["O", 0.255, 0.9447, 0.868], ["Zn", 0.5236, 0.3143, 0.8302], ["Ti", 0.3535, 0.1445, 0.7147], ["O", 0.1778, 0.3285, 0.9602], ["O", 0.2708, 0.1367, 0.9591], ["Zn", 0.541, 0.7219, 0.7608], ["O", 0.531, 0.6679, 0.6898], ["O", 0.2591, 0.2814, 0.905], ["O", 0.3653, 0.3117, 0.8037], ["O", 0.7504, 0.2071, 0.8636], ["O", 0.5633, 0.755, 0.8549], ["O", 0.1076, 0.6721, 0.9013], ["O", 0.7051, 0.0356, 0.8125], ["Ti", 0.292, 0.1309, 0.887], ["O", 0.6877, 0.3588, 0.96], ["Zn", 0.8641, 0.0276, 0.6691], ["Ti", 0.4533, 0.4025, 0.7701], ["Ti", 0.629, 0.8474, 0.8899], ["O", 0.6612, 0.2917, 0.7988], ["O", 0.8077, 0.4606, 0.757], ["Zn", 0.5923, 0.0991, 0.6715], ["Zn", 0.7825, 0.5944, 0.8687], ["Ti", 0.9519, 0.9524, 0.881], ["O", 0.3898, 0.759, 0.7438], ["Ti", 0.7228, 0.2035, 0.8248], ["O", 0.3156, 0.7735, 0.8434], ["O", 0.331, 0.5093, 0.8578], ["O", 0.013, 0.0116, 0.6476], ["O", 0.2379, 0.5418, 0.9137], ["O", 0.1684, 0.0451, 0.695]]}, "definitions": "The barrier for holes is the channel's valence edge less the insulator's, and that for electrons is the insulator's conduction edge less the channel's. By our own rule, the glass's valence edge passes over one filled level for every 20 anions, which in oxides usually puts it 0.2 to 0.7 eV under the highest, and with nitrogen can put it further. Its conduction edge passes over up to as many empty levels that are spread over fewer than ten atoms.", "notes_on_the_results": {"known_limit": "Against 12 measured cases on GaN and SiC, ten of this method's conduction edges were within about 0.8 eV, as often high as low. MgO's was about 3 eV too low, and that of an oxide of Al and Ti 1.5 eV too high. So a change in the barrier for electrons between insulators was no better than predicting none. "}, "run_times": ["r²SCAN and HSE06 on the channel's crystal (4 atoms): 11 s on 16 vCPUs (Intel Xeon).", "melt, quench and vibrations of the glass with PET-MAD, 6 runs (117 atoms): 964 to 1,126 s each on 4 vCPUs (Intel Xeon).", "r²SCAN relaxation of the glass in the DFT code, 6 runs (117 atoms): 205 to 996 s each on 16 vCPUs (AMD EPYC, Intel Xeon).", "levels of the glass in the DFT code, once with HSE06 and twice with dielectric-dependent PBE0, 6 runs (117 atoms): 366 to 647 s each on 16 vCPUs (AMD EPYC, Intel Xeon).", "melt and quench of the insulator on the channel with PET-MAD, 10 runs (294 atoms): 1,125 to 1,702 s each on 16 vCPUs (AMD EPYC).", "r²SCAN relaxation of the stack in the DFT code, 10 runs (384 atoms): 372 to 814 s each on 16 vCPUs (AMD EPYC, Intel Xeon)."]}